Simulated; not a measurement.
{"material": "amorphous SiO₂", "defect": "Cd in place of Si", "method": "These results are calculated by density functional theory, in the hybrid HSE06 unless a key names another functional. The film is modelled by 6 periodic cells, with no surface, which were chosen from 12 for a low energy, a wide gap and few dangling bonds. First the learned potential PET-MAD-S 1.6 quenched them from the melt at about 80 K/ps, with springs to keep hot anions from pairing. r²SCAN then aged each by keeping whichever of over 100 local disturbances lowered it, and r²SCAN+rVV10 relaxed it to zero stress. Plain r²SCAN then relaxed its atoms once more. Each site is a random Si atom of a cell. The film only relaxes about the defect, and isn't melted or annealed with it, so an impurity that was there during growth may be bonded otherwise. Our plane-wave PAW DFT code relaxed each charge at fixed volume and spin, first in r²SCAN (500 eV) from distorted starts and from the neighbouring charges' structures, and then in HSE06 (450 eV) from the best of those, at the k-point (¼, ¼, ¼), with Γ too for the band edges. Spin–orbit coupling and zero-point motion are left out. Charged cells have Kumagai and Oba's correction, and vertical levels that of Gake et al., both in our own code, with the film's dielectric constants from perturbation theory in r²SCAN, at Γ in one to three of its cells.", "known_error": "In our tests, mostly on vacancies, H and main-group guests in oxides and nitrides, a site's thermodynamic level in HSE06 moved by 0.05 eV in VASP at the same structures (root mean square), by 0.2 in a cell four times as large, and by 0.2 with 60% more starts, which moved a mean of six sites by 0.1. Most hardly moved, and a few by 1 eV or more. Those starts moved HSE06's vertical levels by 0.4 eV, and formation energies in both HSE06 and r²SCAN by 0.2, apart from two sites in Si₃N₄. Where we compared them, HSE06's gaps of such cells lay from about 1.5 eV under measured ones (SiO₂ and AlN) to about 1 over (Nb₂O₅), so whether a level near an edge is in a real film's gap isn't settled.", "check_against_measurements": "In HSE06, eleven vertical levels in amorphous oxides were 0.9 eV from measured absorption, photoemission and detrapping energies (root mean square), which misses our bar of 0.6, though an absorption also has the attraction that these leave out. The error in a change was 1.2 eV, against 2.1 for predicting none. HSE06's thermodynamic levels in two silicate glasses failed against redox potentials in melts: under 80% of pairs were in order, and changes were worse than predicting none. A melt compensates each charge and these cells don't, and the errors follow the defect's charge, by about 1 eV for each unit.", "warnings": ["Some of these results are doubtful; see the notes after them."], "definitions": "A level is the Fermi level at which two relaxed charges are equal in energy, whatever barrier lies between them. A vertical level keeps the atoms of its first charge, and has no attraction between electron and hole. Each method's edges are its own highest filled and lowest empty levels of the same cell with nothing added. They can be tail states, and they and the film's own traps can lie on the miscoordinated atoms that a fast quench leaves. U is the level at which a charge gains an electron less that at which it loses one. It is given only at sites where every carrier is on or beside the defect, and the spin on the Cd changes in both steps with no bond between anions made or broken, so its mean needn't be the difference of the mean levels. A carrier counts as spread if under about half of it lies in a sphere of 15 atoms' volume. So small a cell can't hold a shallow, hydrogen-like state. A state with no unpaired electron is spin-restricted. Each method has its own state of each charge, which is the lowest that it found, except that one with a spread carrier has to be 0.7 eV lower to count, and one with a carrier trapped elsewhere 0.5 eV. Charges that weren't tried can be lower, as the film itself can trap further carriers. A bond is any contact within 0.45 Å of the covalent radii's sum that no third atom bridges at over 80°. Formation energies have the Fermi level at the method's own valence edge, and exchange atoms with hcp Cd and Si. They leave out what the glass itself gained, where undoing the defect shows a gain. If the Cd held all the change, its formal valence would be the charge plus 4. An atom's spin or share is that in its Voronoi cell.", "charges_tried": ["0", "−1", "−2"], "site": "2 of 6", "place_angstrom": [7.23, 0.81, 3.68], "bonds_of_the_Si_that_was_there_in_r2scan": "O at 1.60, O at 1.61, O at 1.61, O at 1.63 Å", "the_host_cells_atoms_by_number_of_bonds_in_r2scan": {"O": {"2": 72}, "Si": {"4": 36}}, "structure_before_relaxing_made_from_the_r2scan_host": {"lattice_angstrom": [[11.727, 0.015, -0.007], [0.015, 11.403, 0.171], [-0.007, 0.171, 11.573]], "positions_angstrom": {"O1": [3.82, 2.45, 1.67], "O2": [4.86, 1.62, 11.24], "O3": [5.85, 9.45, 1.54], "O4": [7.17, 10.68, 3.38], "O5": [0.85, 3.22, 7.81], "O6": [8.36, 8.76, 2.03], "O7": [6.43, 3.31, 5.99], "O8": [9.11, 4.17, 11.43], "O9": [11.18, 3.27, 10.03], "O10": [3.22, 9.47, 1.35], "O11": [8.32, 3.77, 4.19], "O12": [1.16, 5.36, 11.24], "O13": [7.91, 1.78, 7.53], "O14": [8.79, 6.46, 0.84], "O15": [11.63, 5.28, 2.88], "O16": [5.78, 6.83, 11.23], "O17": [3.09, 5.37, 9.44], "O18": [7.32, 2.04, 10.7], "O19": [3.64, 5.29, 0.4], "O20": [8.17, 5.28, 6.36], "O21": [9.35, 11.15, 6.89], "O22": [2.46, 0.52, 0.26], "O23": [4.16, 6.84, 4.23], "O24": [1.59, 3.27, 2.78], "O25": [9.71, 1.6, 11.51], "O26": [4.35, 0.02, 2.32], "O27": [10.11, 4.2, 7.78], "O28": [1.82, 3.36, 5.32], "O29": [9.74, 2.1, 5.67], "O30": [3.39, 2.97, 7.4], "O31": [10.5, 1.63, 8.13], "O32": [2.71, 7.66, 7.98], "O33": [7.91, 6.12, 9.99], "O34": [2.26, 5.29, 6.94], "O35": [10.15, 9.5, 11.03], "O36": [11.37, 3.28, 1.02], "O37": [10.45, 6.17, 10.46], "O38": [9.48, 6.71, 3.33], "O39": [6.07, 1.78, 3.05], "O40": [0.41, 8.67, 6.94], "O41": [2.91, 10.07, 10.35], "O42": [8.49, 11.21, 10.05], "O43": [2.39, 10.21, 7.74], "O44": [5.48, 5.63, 2.1], "O45": [10.49, 5.0, 5.21], "O46": [3.56, 0.79, 8.89], "O47": [9.61, 8.83, 5.98], "O48": [8.69, 1.38, 3.32], "O49": [3.83, 4.37, 3.79], "O50": [10.86, 8.05, 1.54], "O51": [5.88, 4.16, 11.47], "O52": [2.65, 8.63, 5.55], "O53": [0.72, 6.24, 8.84], "O54": [0.58, 7.9, 10.9], "O55": [0.8, 9.96, 0.5], "O56": [4.88, 9.89, 8.46], "O57": [7.2, 9.56, 7.13], "O58": [11.51, 7.32, 4.8], "O59": [6.25, 5.4, 4.52], "O60": [7.83, 11.16, 0.94], "O61": [7.63, 8.71, 10.56], "O62": [7.03, 0.81, 5.27], "O63": [10.34, 6.71, 7.13], "O64": [10.8, 2.86, 3.47], "O65": [5.33, 1.24, 7.14], "O66": [3.54, 1.84, 4.09], "O67": [5.32, 2.93, 9.14], "O68": [4.46, 9.29, 3.81], "O69": [5.12, 8.33, 6.26], "O70": [9.31, 9.15, 8.58], "O71": [6.15, 7.63, 8.66], "O72": [2.7, 3.19, 10.94], "Si73": [8.33, 0.85, 11.11], "Si74": [0.28, 6.41, 10.38], "Si75": [0.06, 3.68, 2.53], "Si76": [5.88, 2.74, 10.65], "Si77": [4.47, 9.85, 2.3], "Si78": [10.8, 6.07, 4.03], "Si79": [5.82, 8.86, 7.63], "Si80": [11.47, 8.79, 0.22], "Si81": [9.37, 1.3, 7.03], "Si82": [6.67, 1.8, 6.49], "Si83": [3.46, 10.57, 8.91], "Si84": [10.33, 3.1, 11.4], "Si85": [8.88, 9.63, 10.06], "Si86": [6.84, 7.34, 10.1], "Si87": [11.11, 3.1, 8.43], "Si88": [3.4, 1.83, 0.23], "Si89": [8.82, 9.66, 7.13], "Si90": [2.02, 8.8, 7.04], "Si91": [7.33, 9.98, 1.93], "Si92": [4.92, 5.55, 3.63], "Si93": [2.36, 10.31, 0.25], "Si94": [4.12, 8.26, 4.99], "Si95": [10.93, 7.91, 6.2], "Si96": [4.49, 1.52, 2.82], "Si97": [7.3, 4.45, 5.26], "Si98": [9.41, 2.56, 4.17], "Si99": [9.04, 5.75, 11.09], "Si100": [2.69, 3.24, 3.97], "Si101": [2.24, 6.15, 8.3], "Si102": [2.64, 4.81, 10.9], "Si103": [4.38, 2.0, 8.19], "Si104": [9.36, 7.51, 1.93], "Si105": [5.25, 5.38, 0.51], "Si106": [9.77, 5.28, 6.65], "Si107": [2.07, 3.68, 6.87], "Cd108": [7.23, 0.81, 3.68]}}, "gap_in_hse06_ev": 7.51, "gap_in_r2scan_ev": 6.36, "levels": [{"charges": "0/−1", "above_valence_edge_in_hse06_ev": 2.9, "below_conduction_edge_in_hse06_ev": 4.61, "above_valence_edge_in_r2scan_ev": 1.78, "notes_on_hse06": ["Here the spin changes on the atoms beside the Cd, and hardly on the Cd itself."]}, {"charges": "−1/−2", "above_valence_edge_in_hse06_ev": 3.83, "below_conduction_edge_in_hse06_ev": 3.68, "above_valence_edge_in_r2scan_ev": 2.99, "notes_on_hse06": ["Here the spin changes on the atoms beside the Cd, and hardly on the Cd itself."]}], "vertical_levels": [{"from_charge": "−1", "to_charge": "0", "above_valence_edge_in_hse06_ev": 1.04, "below_conduction_edge_in_hse06_ev": 6.48}, {"from_charge": "−1", "to_charge": "−2", "above_valence_edge_in_hse06_ev": 5.93, "below_conduction_edge_in_hse06_ev": 1.59}, {"from_charge": "−2", "to_charge": "−1", "above_valence_edge_in_hse06_ev": 2.65, "below_conduction_edge_in_hse06_ev": 4.86}], "states_in_hse06": [{"charge": "0", "unpaired_electrons": 0, "carriers": "on or beside the defect", "lowest_of_the_charges_tried_at_fermi_levels": "below 2.90 eV", "formation_energy_in_r2scan_ev": 10.61, "bonds_of_the_added_Cd": "O at 1.99, O at 2.00, O at 2.34 Å", "new_bonds_between_anions": ["O4–O48 at 1.44 Å"], "other_minima": [{"uncorrected_energy_over_this_in_hse06_ev": 0.38, "unpaired_electrons": 0}, {"uncorrected_energy_over_this_in_hse06_ev": 0.65, "unpaired_electrons": 2}, {"uncorrected_energy_over_this_in_hse06_ev": 0.89, "unpaired_electrons": 2}], "unpaired_electrons_tried_in_either_method": [0, 2], "starts": {"HSE06": 4, "r²SCAN": 17}, "largest_force_ev_per_angstrom": 0.035, "relaxed_positions_of_atoms_that_moved_over_0.15_angstrom": {"O1": [2.76, 1.73, 1.77], "O2": [4.63, 1.81, 11.58], "O3": [6.03, 10.17, 2.25], "O4": [8.15, 11.18, 3.46], "O5": [1.25, 3.24, 8.05], "O6": [8.33, 8.92, 1.98], "O7": [6.5, 3.0, 6.27], "O9": [11.14, 3.35, 9.88], "O10": [3.55, 9.84, 1.2], "O11": [8.21, 2.98, 4.32], "O12": [1.07, 5.54, 11.35], "O13": [8.44, 1.83, 7.63], "O14": [8.83, 6.59, 0.75], "O15": [11.2, 5.28, 2.54], "O17": [3.18, 5.59, 9.78], "O18": [7.07, 2.04, 10.67], "O19": [3.58, 5.29, 0.69], "O20": [8.27, 4.9, 6.29], "O21": [9.61, 10.94, 7.21], "O22": [2.28, 0.47, -0.34], "O23": [4.45, 6.49, 4.66], "O24": [1.34, 3.61, 2.93], "O25": [9.61, 1.69, 11.2], "O26": [3.89, -0.22, 3.25], "O27": [10.49, 3.94, 7.4], "O28": [1.77, 3.77, 5.5], "O29": [10.08, 1.55, 5.5], "O30": [3.65, 2.72, 7.15], "O31": [11.02, 1.5, 7.97], "O34": [2.8, 5.22, 7.26], "O35": [10.11, 9.69, 11.13], "O36": [11.37, 3.17, 0.88], "O37": [10.39, 6.14, 10.28], "O38": [9.31, 6.87, 3.28], "O39": [5.21, 1.99, 2.75], "O40": [0.49, 8.46, 6.85], "O41": [2.96, 9.87, 10.22], "O42": [8.34, 11.18, 9.98], "O44": [5.52, 5.71, 2.22], "O45": [10.36, 4.91, 4.91], "O47": [9.67, 8.69, 6.08], "O48": [9.14, 0.77, 3.0], "O49": [3.73, 4.33, 3.67], "O51": [5.82, 4.24, 11.61], "O52": [2.75, 8.43, 5.55], "O54": [0.38, 7.98, 10.72], "O55": [0.97, 9.8, 0.54], "O57": [7.33, 9.43, 7.26], "O58": [11.45, 7.22, 4.65], "O59": [6.34, 4.79, 4.43], "O60": [7.88, 11.34, 0.88], "O62": [7.23, 0.49, 5.78], "O63": [10.42, 6.47, 6.97], "O64": [10.62, 2.72, 3.25], "O65": [5.82, 1.18, 7.89], "O66": [2.97, 1.94, 4.26], "O67": [4.94, 3.04, 9.4], "O68": [4.41, 8.71, 3.56], "O69": [5.26, 8.41, 6.2], "O70": [9.35, 8.96, 8.76], "O72": [2.5, 3.32, 11.1], "Si73": [8.21, 0.94, 10.95], "Si75": [-0.16, 3.68, 2.4], "Si76": [5.66, 2.82, 10.84], "Si77": [4.45, 9.95, 2.55], "Si78": [10.62, 6.08, 3.82], "Si81": [9.77, 1.1, 7.03], "Si82": [7.01, 1.58, 6.91], "Si84": [10.31, 3.14, 11.25], "Si87": [11.42, 3.02, 8.34], "Si88": [3.03, 1.78, 0.19], "Si89": [8.94, 9.5, 7.28], "Si91": [7.61, 10.35, 2.08], "Si92": [5.0, 5.32, 3.71], "Si93": [2.45, 10.28, 0.07], "Si94": [4.23, 8.03, 5.01], "Si95": [10.97, 7.74, 6.12], "Si96": [3.77, 1.38, 2.97], "Si97": [7.35, 3.97, 5.33], "Si98": [9.49, 2.0, 4.09], "Si100": [2.44, 3.45, 4.08], "Si101": [2.42, 6.17, 8.48], "Si102": [2.56, 4.94, 11.14], "Si103": [4.46, 1.94, 8.3], "Si104": [9.32, 7.65, 1.87], "Si105": [5.2, 5.45, 0.66], "Si106": [9.88, 5.06, 6.45], "Si107": [2.38, 3.69, 6.99], "Cd108": [6.36, 1.06, 4.08]}}, {"charge": "−1", "unpaired_electrons": 1, "carriers": "on or beside the defect", "lowest_of_the_charges_tried_at_fermi_levels": "above 2.90 eV and below 3.83 eV", "formation_energy_in_r2scan_ev": 12.39, "correction_included_in_hse06_ev": 0.28, "bonds_of_the_added_Cd": "O at 2.06, O at 2.07, O at 2.18, O at 2.25 Å", "atoms_with_most_spin": [{"atom": "O48", "spin": 0.8, "from_the_added_atom_angstrom": 2.2, "bonds": "Si at 1.66, Cd at 2.25 Å"}, {"atom": "O64", "spin": 0.11, "from_the_added_atom_angstrom": 4.2, "bonds": "Si at 1.58, Si at 1.67 Å"}], "unpaired_electrons_tried_in_either_method": [1], "starts": {"HSE06": 4, "r²SCAN": 14}, "largest_force_ev_per_angstrom": 0.024, "relaxed_positions_of_atoms_that_moved_over_0.15_angstrom": {"O1": [3.31, 2.39, 1.57], "O2": [4.72, 1.67, 11.27], "O4": [7.34, 10.26, 3.56], "O5": [1.03, 3.27, 7.99], "O6": [8.27, 8.56, 1.77], "O7": [6.49, 3.54, 6.34], "O10": [3.22, 9.7, 1.32], "O11": [8.29, 3.76, 4.38], "O13": [8.14, 1.95, 7.7], "O14": [8.91, 6.27, 0.83], "O15": [11.48, 5.32, 2.83], "O17": [3.18, 5.56, 9.54], "O18": [7.24, 1.93, 10.92], "O20": [8.26, 5.42, 6.4], "O22": [2.28, 0.55, -0.04], "O24": [1.38, 3.36, 2.96], "O26": [4.49, 0.19, 2.36], "O27": [10.27, 4.22, 7.79], "O29": [10.06, 2.12, 5.82], "O30": [3.54, 2.86, 7.35], "O31": [10.7, 1.62, 8.21], "O34": [2.49, 5.26, 7.05], "O37": [10.43, 6.06, 10.33], "O39": [5.68, 2.46, 2.81], "O42": [8.38, 11.14, 10.16], "O46": [3.78, 0.7, 8.78], "O48": [9.12, 1.23, 3.28], "O49": [3.69, 4.46, 3.82], "O60": [7.88, 11.11, 1.12], "O62": [7.71, 1.47, 5.25], "O64": [10.53, 2.96, 3.53], "O65": [5.63, 1.24, 7.04], "O66": [3.34, 1.9, 4.03], "O67": [5.45, 2.81, 9.14], "O68": [4.36, 9.41, 3.78], "O72": [2.64, 3.26, 10.74], "Si73": [8.29, 0.76, 11.25], "Si75": [-0.15, 3.69, 2.61], "Si77": [4.48, 10.01, 2.3], "Si81": [9.54, 1.34, 7.13], "Si82": [6.97, 2.02, 6.57], "Si88": [3.2, 1.86, 0.07], "Si91": [7.35, 9.85, 2.04], "Si96": [4.28, 1.76, 2.71], "Si97": [7.31, 4.55, 5.38], "Si98": [9.25, 2.42, 4.44], "Si100": [2.55, 3.32, 4.05], "Si103": [4.59, 1.91, 8.09], "Si107": [2.21, 3.66, 6.98], "Cd108": [6.9, 0.87, 3.32]}}, {"charge": "−2", "unpaired_electrons": 0, "lowest_of_the_charges_tried_at_fermi_levels": "above 3.83 eV", "formation_energy_in_r2scan_ev": 15.38, "correction_included_in_hse06_ev": 1.43, "bonds_of_the_added_Cd": "O at 2.12, O at 2.12, O at 2.12, O at 2.12 Å", "unpaired_electrons_tried_in_either_method": [0], "starts": {"HSE06": 2, "r²SCAN": 8}, "largest_force_ev_per_angstrom": 0.024, "relaxed_positions_of_atoms_that_moved_over_0.15_angstrom": {"O1": [3.46, 2.41, 1.59], "O3": [5.75, 9.48, 1.43], "O4": [7.17, 10.15, 3.49], "O5": [1.03, 3.26, 7.94], "O6": [8.22, 8.55, 1.69], "O8": [9.09, 4.07, 11.3], "O10": [3.17, 9.65, 1.33], "O11": [8.45, 3.57, 4.3], "O13": [8.15, 1.97, 7.67], "O14": [8.9, 6.25, 0.83], "O15": [11.5, 5.44, 2.76], "O17": [3.16, 5.51, 9.52], "O18": [7.25, 1.94, 10.85], "O21": [9.47, 11.13, 7.19], "O22": [2.29, 0.56, 0.06], "O23": [4.39, 6.86, 4.27], "O24": [1.61, 3.64, 2.8], "O26": [4.44, 0.14, 2.36], "O27": [10.33, 4.23, 7.76], "O29": [10.0, 1.96, 5.67], "O30": [3.53, 2.93, 7.33], "O31": [10.69, 1.64, 8.11], "O34": [2.43, 5.3, 7.02], "O39": [5.79, 2.35, 2.9], "O48": [9.23, 1.33, 3.07], "O59": [6.4, 5.27, 4.5], "O62": [7.43, 0.8, 5.54], "O64": [11.02, 3.05, 3.68], "O65": [5.56, 1.21, 7.32], "O66": [3.34, 1.91, 4.01], "O68": [4.32, 9.33, 3.74], "O72": [2.67, 3.23, 10.79], "Si82": [6.9, 1.78, 6.61], "Si88": [3.25, 1.84, 0.13], "Si91": [7.27, 9.83, 1.98], "Si96": [4.37, 1.7, 2.75], "Si97": [7.42, 4.31, 5.29], "Si98": [9.62, 2.39, 4.15], "Cd108": [7.2, 0.86, 3.44]}}], "notes_on_the_results": {"warnings": ["HSE06 often shares a hole between two O in silica, as at five of our six sites of Al there, where spin resonance finds it on one."]}}